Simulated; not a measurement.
{"formula": "RbTe6", "space_group": "C2/c", "property": "orbital make-up of the electronic states", "method": {"name": "r²SCAN+rVV10, with Löwdin's projections of the states", "program": "our DFT code", "known_error": "In our tests on 61 crystals, our DFT code and VASP agreed within 0.05 eV on a centre and 1 point on a share nine times in ten, but another choice of orbitals often changes a share by 10 to 60% of itself, and typically moves a centre by 0.1 eV, or by 0.3 for an early metal's d and 0.7 for a metal's p."}, "notes": ["Our DFT code projects the states on free atoms' orbitals, made orthogonal by Löwdin's method, and our own script averages over energy, so counts and shares are approximate.", "A shell's centre is the mean energy of the middle 80% of its filled states, over all its element's atoms, and its marks are the means around their 10% and 90% points. Its count includes its share of the bonds, so a formally empty shell has one too.", "Energies are from the Fermi level, and states are counted down to −17 eV. A shell may have gaps between its marks, so its centre is a mean and needn't be a level. Weight in a distant band can pull a mark far out, and the centre too.", "Densities of states are of both spins, and are converged to about 5%, except beside narrow peaks and in dips. Those at the Fermi level are averaged over about 0.1 eV, so beside a steep edge they take in its tail.", "The empty d shell of Rb isn't projected on, though those of Ca, Sr and Ba are. So the other atoms' figures take in part of that weight, and can read up to about a fifth higher than they would beside one of those three.", "The rest of the states lies in shells that aren't named, such as most elements' outer s, or in no orbital, as between the atoms. Most metals' empty p shells aren't projected on, so their neighbours' counts and shares take in part of that weight.", "These states are calculated without spin–orbit coupling, which would split Rb 4p and Te 5p."], "values": {"filled_shells": {"Rb 4p": {"electrons_per_atom": 6.0, "centre_eV": -11.45, "lower_mark_eV": -11.6, "upper_mark_eV": -11.2}, "Te 5s": {"electrons_per_atom": 1.9, "centre_eV": -11.37, "lower_mark_eV": -13.3, "upper_mark_eV": -7.3}, "Te 5p": {"electrons_per_atom": 4.1, "centre_eV": -2.98, "lower_mark_eV": -6.1, "upper_mark_eV": -1.0}}, "states_at_the_fermi_level_per_eV_per_atom": 0.13, "mean_states_per_eV_per_atom_in_ranges_from_the_fermi_level": {"−1.5 to 0 eV": 0.53, "−0.3 to 0 eV": 0.15, "0 to 0.3 eV": 0.13, "0 to 1.5 eV": 0.46}, "shares_at_the_fermi_level_percent": {"Te 5p": 91, "Te 5s": 5, "the rest": 3}, "states_at_the_fermi_level_per_eV_per_atom_of_its_element": {"Te 5s": 0.008, "Te 5p": 0.14}}, "structure": {"cell": {"a": 11.406, "b": 7.428, "c": 12.51, "beta": 109.02}, "sites": [["Rb", "4e", 0, 0.136, 0.25], ["Te", "8f", 0.0794, 0.1997, 0.5625], ["Te", "8f", 0.1858, 0.4539, 0.0969], ["Te", "8f", 0.2119, 0.4797, 0.8537]], "relaxed_in": "r²SCAN+rVV10", "starting_structure": "a calculated one from the Materials Project"}, "ground_state": {"method": "r²SCAN+rVV10", "program": "our DFT code", "energy_above_hull_meV_per_atom": 8, "magnetic_order": "none"}, "notes_on_the_results": {"notes": ["Within 1.5 eV of the Fermi level the density of states, per eV and atom and averaged over about 0.1 eV, is highest (1.03) at +1.45 eV. Within 1.5 eV of the Fermi level it is lowest (0.13) at the Fermi level."]}, "run_times": {"this_property": ["Our DFT code, r²SCAN+rVV10 single point with density of states (14 atoms, 6×6×6 k-mesh, 11×11×11 k-mesh for the density of states): 2.3 min on 16 vCPUs (AMD EPYC)."]}}